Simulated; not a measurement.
{"formula": "Ru2VGe", "space_group": "Fm-3m", "property": "relaxed structure and ground state", "method": {"name": "PBE+D3", "program": "dft", "in_general": "The crystal is relaxed with density functional theory in a plane-wave PAW code, using PBE+D3, with spin. That is PBE, a GGA functional, with the D3(BJ) correction for dispersion forces. DFT starts from a learned potential's guess (PET-MAD or PET-OMat) where that lies near the starting structure, and from the starting structure too where the guess goes far. A few collinear magnetic orders are tried wherever a moment survives, and the relaxation keeps the starting symmetry unless such an order lowers it. All this is at 0 K, for perfectly ordered crystals, without zero-point energy, spin–orbit coupling or a Hubbard U."}, "structure": {"cell": {"a": 5.962}, "sites": [["Ru", "8c", 0.25, 0.25, 0.25], ["V", "4a", 0, 0, 0], ["Ge", "4b", 0.5, 0.5, 0.5]], "relaxed_in": "PBE+D3", "starting_structure": "a calculated one from the Materials Project", "before_relaxation": {"space_group": "Fm-3m", "cell": {"a": 5.99}, "sites": [["Ru", "8c", 0.25, 0.25, 0.25], ["V", "4a", 0, 0, 0], ["Ge", "4b", 0.5, 0.5, 0.5]]}}, "values": {"volume_Å3_per_atom": 13.24, "density_g_per_cm3": 10.21, "formation_energy_eV_per_atom": -0.388, "band_gap_eV": 0.0, "magnetic_order": "antiferromagnetic", "net_spin_moment_μB_per_formula_unit": 0.0, "largest_atomic_spin_moment_μB": 0.87}, "notes_on_the_results": {"notes": ["Relaxed Ru₂VGe: space group Fm-3m, 4 atoms in the primitive cell, 13.24 Å³ per atom, 10.21 g/cm³", "Neighbours: Ru has 4 Ge at 2.58 Å, 4 V at 2.58 Å and 6 Ru at 2.98 Å. V has 8 Ru at 2.58 Å and 6 Ge at 2.98 Å. Ge has 8 Ru at 2.58 Å and 6 V at 2.98 Å.", "Formation energy: −0.388 eV per atom, from hcp Ru (space group P6_3/mmc), bcc V (space group Im-3m) and Ge (space group Fd-3m).", "Magnetism: undecided, since the lowest states are too close to rank with confidence. One has a net moment of 1.0 μB per formula unit, and the results here are for another, which is antiferromagnetic, with no net moment. Spins are opposed in 2/3 of the V–V pairs at 4.22 Å and in none at 5.96 Å. The spins form alternating (100) layers, 3.0 Å apart. The moments within atomic spheres, whose radii are about 0.4 of each atom's shortest bond and so grow with it, are V ±0.87 μB.", "This is the lowest state found from six collinear starts. On the structure relaxed from parallel spins, rougher runs with fewer k-points give the states these energies in meV per V, by the share of V–V pairs that are opposed: this order (2/3 at 4.22 Å and none at 5.96 Å), −1.4; parallel, 0; 1/4 at 4.22 Å and half at 5.96 Å, +10.0; 2/3 at 4.22 Å and 1/3 at 5.96 Å, +18.0. With each relaxed and with the full k-points, this state lies 2.6 meV per V below parallel spins. The list leaves out further states, from +22 up.", "Band gap (PBE+D3): none, so it is a metal. The density of states at the Fermi level, averaged over about 0.1 eV, is 0.60 per eV per atom."]}, "run_times": {"this_calculation": ["The learned potential PET-OMat, first guess at the structure, which DFT may not use (4 atoms): 8 s on 4 vCPUs (Intel Xeon).", "PBE+D3 single point, 11 runs: from 3 s (4 atoms, 6×6×6 k-mesh, spin-polarised) to 19 s (8 atoms, 2,048 k-points, spin-polarised) on 4 vCPUs (AMD EPYC), summing to 84 s.", "PBE+D3 relaxation, 2 runs (4 atoms, spin-polarised, 4 steps): 4 s (9×9×9 k-mesh) and 11 s (16×16×16 k-mesh) on 4 vCPUs (AMD EPYC).", "PBE+D3 relaxation (8 atoms, 2,048 k-points, spin-polarised, 4 steps): 11 s on 16 vCPUs (AMD EPYC).", "PBE+D3 single point with band energies (8 atoms, 2,048 k-points, bands at 207 k-points, spin-polarised): 13 s on 16 vCPUs (AMD EPYC).", "s-dftd3, D3 dispersion energies at several volumes (4 atoms): 1 s on 4 vCPUs (Intel Xeon).", "Together these used 14 vCPU-minutes."]}}